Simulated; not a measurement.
{"formula": "Ni2MnCl6", "space_group": "C2/m", "property": "magnetic ground state among collinear orders", "method": {"name": "r²SCAN+U+rVV10 (U = 2.4 eV on Ni and 1.7 eV on Mn)", "program": "dft", "known_error": "On oxides and halides with a U in our tests, it told rightly whether a magnet has a net moment or is an antiferromagnet in 158 of 184, missed measured ordered moments by 0.3 μB on average, and gave an order to 10 of 11 that really have none. Its competing phases and elements may have used any of our builds. Put on one zero, their energies agreed within 0.13 meV per atom in nine of ten, but about one magnetic run in fifty ended in another state."}, "notes": ["The moments are spins alone, and a site's is that within a sphere whose radius is about 0.4 of its atom's shortest bond.", "A label such as Cl1 counts that element's sites, in the structure's order.", "In our tests on five chlorides and bromides, the gap in r²SCAN with a U was up to 1.5 eV too narrow."], "caution": "Some of these results are doubtful; see the notes after them.", "structure": {"cell": {"a": 13.111, "b": 3.532, "c": 8.443, "beta": 105.43}, "sites": [["Ni", "4i", 0.3318, 0, 0.6627], ["Mn", "2a", 0, 0, 0], ["Cl", "4i", 0.0382, 0, 0.3105], ["Cl", "4i", 0.2982, 0, 0.3691], ["Cl", "4i", 0.3591, 0, 0.9576]], "relaxed_in": "r²SCAN+U+rVV10 (U = 2.4 eV on Ni and 1.7 eV on Mn)", "starting_structure": "a calculated one from the Alexandria database"}, "values": {"magnetic_order": "antiferromagnetic", "kind_of_order_is_decided_in_this_method": true, "net_moment_μB_per_formula_unit": 0.0, "site_moments_μB": {"Ni": [1.68, -1.68], "Mn": [4.47, -4.47], "Cl1": [0.11, -0.11], "Cl2": [0.14, -0.14], "Cl3": [0.1, -0.1]}, "list_of_orders": [{"order": "the ground state's order (spins opposed in none of the Ni–Ni pairs at 3.48 Å, none of the Mn–Ni pairs at 3.57 Å and all of the Ni–Ni pairs at 5.78 Å)", "energy_meV_per_magnetic_atom": -0.9}, {"order": "spins opposed in none of the Ni–Ni pairs at 3.48 Å, all of the Mn–Ni pairs at 3.57 Å and all of the Ni–Ni pairs at 5.78 Å", "energy_meV_per_magnetic_atom": -0.3}, {"order": "parallel spins", "energy_meV_per_magnetic_atom": 0}, {"order": "Mn opposed to Ni (spins opposed in none of the Ni–Ni pairs at 3.48 Å, all of the Mn–Ni pairs at 3.57 Å and none of the Ni–Ni pairs at 5.78 Å)", "energy_meV_per_magnetic_atom": 0.4}, {"order": "spins opposed in all of the Ni–Ni pairs at 3.48 Å, none of the Mn–Ni pairs at 3.57 Å and none of the Ni–Ni pairs at 5.78 Å", "energy_meV_per_magnetic_atom": 3.0}]}, "ground_state": {"method": "r²SCAN+U+rVV10", "program": "dft", "energy_above_hull_meV_per_atom": 9}, "notes_on_the_results": {"notes": ["By their coarse meshes of k-points, the list's energies can be several meV off.", "Spins are parallel out to 3.57 Å, and opposed in all of the Ni–Ni pairs at 5.78 Å and in all of the Mn–Ni pairs at 5.80 Å.", "This is the lowest state found from 19 collinear starts. The list's distances and energies, per Ni or Mn atom, are from rougher runs with fewer k-points, on the structure relaxed from parallel spins. With the full k-points, and relaxed only where that promised a gain, this state lies 0.9 meV per Ni or Mn atom below parallel spins. Relaxing this order promised next to no gain, so its structure is the one to which the parallel start relaxed. The list leaves out further states, from +1.3 up."]}}